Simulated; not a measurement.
{"formula": "Hf2GaSb3", "space_group": "P-4m2", "property": "plasma frequency and Fermi velocity", "method": {"name": "r²SCAN", "program": "The DFT code and BoltzTraP2 26.3.1", "known_error": "In our tests on 28 metals, its plasma frequencies missed the measured ones by 13% in the median and were mostly too high, most of all in the magnets Fe and FeSn, at 1.7 and 2.6 times the measured."}, "notes": ["BoltzTraP2 interpolated the bands from 164 irreducible k-points. The sums over the Fermi surface are at 300 K, without spin–orbit coupling. The plasma frequency is Drude's, unscreened. All electrons are taken to have one mean free path λ, which isn't calculated. Correlations that make electrons heavier are left out."], "structure": {"cell": {"a": 3.908, "c": 8.685}, "sites": [["Hf", "2g", 0, 0.5, 0.2605], ["Ga", "1a", 0, 0, 0], ["Sb", "1b", 0.5, 0.5, 0], ["Sb", "2g", 0, 0.5, 0.6151]], "relaxed_in": "r²SCAN", "starting_structure": "a calculated one from the Materials Project"}, "values": {"plasma_frequency_eV": 4.1, "rms_fermi_velocity_1e5_m_per_s": 6.57, "resistivity_times_mean_free_path_1e-16_ohm_m2": 20.8, "lowest_plasma_frequency_eV": 2.15, "highest_plasma_frequency_eV": 4.78, "resistivity_times_mean_free_path_along_best_axis_1e-16_ohm_m2": 15.3, "resistivity_times_mean_free_path_along_worst_axis_1e-16_ohm_m2": 74.9}, "ground_state": {"method": "r²SCAN", "program": "dft", "energy_above_hull_meV_per_atom": 0, "magnetic_order": "none"}, "notes_on_the_results": {"notes": ["The plasma frequency is 4.78 eV in the ab plane and 2.15 along c, with a root mean square of 4.10.", "The resistivity times λ is 15.3 × 10⁻¹⁶ Ω m² in the ab plane and 74.9 along c, with a harmonic mean of 20.8."]}, "run_times": {"this_property": ["r²SCAN single point with band energies, 2 runs (6 atoms, 384 k-points): 16 s (bands at 72 k-points) and 24 s (bands at 164 k-points) on 4 vCPUs (AMD EPYC).", "r²SCAN single point with band energies (6 atoms, 384 k-points, bands at 320 k-points): 17 s on 16 vCPUs (AMD EPYC).", "BoltzTraP2, band interpolation and Boltzmann transport, 2 runs (6 atoms, 3 bands): 4 s (72 irreducible k-points) and 4 s (164 irreducible k-points) on 4 vCPUs (AMD EPYC).", "Together these used 7.7 vCPU-minutes."]}}